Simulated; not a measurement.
{"formula": "HgCdOSe", "space_group": "Pca2_1", "property": "Seebeck coefficient against doping and temperature", "of": {"carriers": "holes"}, "method": {"name": "Boltzmann equation at a constant relaxation time, on HSE06's bands with spin–orbit coupling, as our own script fitted them to its levels and r²SCAN's", "program": "The DFT code and BoltzTraP2 26.3.1", "known_error": "In our tests on five undoped semimetals at 300 K, it had the wrong sign in two, and missed the measured coefficients by 8 to 79 μV/K, while it gave another, Fe₂VAl, a false gap of about 1 eV. In later tests with the DFT code on ScAs and WSi₂, whose bands overlap by over 1 eV, it had the right signs, and missed their small coefficients by up to 7 μV/K. In our tests on 16 doped crystals with gaps under 1 eV in r²SCAN, it missed 66 measured coefficients by 20 μV/K in the median, and nine in ten by under 70."}, "notes": ["BoltzTraP2 interpolated the bands from 153 k-points that symmetry leaves distinct, and misses further points near the edges by about 2 meV.", "The undoped values hang on the gap, and the coefficient above all on the assumption that electrons and holes have the same relaxation time.", "Each mass is that of one parabolic band with as many holes and the same conductivity or Seebeck coefficient. Those are of the holes alone, and count the undoped crystal's own among them.", "The values without an axis are for grains of all orientations side by side.", "While one sign of carrier conducts, the coefficient depends on how the relaxation time changes with energy, and not on its length. The second set of values has scattering in proportion to the density of states, which in doped crystals missed measurements by more, nearly always falling short, and sometimes had the wrong sign.", "Doping only moves the Fermi level in the static crystal's bands, which is crude at 10²¹ per cm³. Phonon drag and polarons are left out, and whether the crystal can be so doped or so heated isn't calculated."], "caution": "Some of these results are doubtful; see the notes after them.", "values": {"net_doping_per_cm3": [1e+18, 1e+19, 1e+20, 1e+21], "seebeck_coefficient_microvolt_per_K": {"300 K": [-27, 402, 235, 80], "600 K": [-119, -15, 295, 140], "900 K": [-107, -88, 197, 174]}, "seebeck_coefficient_with_scattering_by_density_of_states_microvolt_per_K": {"300 K": [-318, -392, 125, 40], "600 K": [-88, -151, -282, 25], "900 K": [-59, -76, -171, -173]}, "seebeck_coefficient_by_axis_microvolt_per_K": {"a": {"300 K": [-102, 396, 238, 73], "600 K": [-116, -43, 279, 128], "900 K": [-106, -93, 160, 163]}, "b": {"300 K": [-8, 409, 236, 56], "600 K": [-134, -45, 267, 100], "900 K": [-122, -115, 131, 136]}, "c": {"300 K": [49, 403, 232, 100], "600 K": [-109, 40, 322, 165], "900 K": [-93, -59, 259, 194]}}, "conductivity_over_relaxation_time_1e18_per_ohm_m_s": {"300 K": [0.045, 0.14, 1.4, 14], "600 K": [0.89, 0.54, 1.4, 13], "900 K": [2.3, 1.9, 1.7, 11]}, "conductivity_over_relaxation_time_by_axis_1e18_per_ohm_m_s": {"a": {"300 K": [0.054, 0.13, 1.3, 13], "600 K": [0.98, 0.58, 1.3, 11], "900 K": [2.4, 1.9, 1.5, 9.3]}, "b": {"300 K": [0.035, 0.12, 1.2, 11], "600 K": [0.8, 0.46, 1.1, 8.6], "900 K": [2.2, 1.7, 1.3, 6.8]}, "c": {"300 K": [0.045, 0.18, 1.7, 18], "600 K": [0.87, 0.56, 1.9, 19], "900 K": [2.4, 1.9, 2.2, 18]}}, "undoped_seebeck_coefficient_microvolt_per_K": {"300 K": -215, "600 K": -121, "900 K": -108}, "undoped_seebeck_coefficient_with_scattering_by_density_of_states_microvolt_per_K": {"300 K": -202, "600 K": -79, "900 K": -57}, "undoped_seebeck_coefficient_by_axis_microvolt_per_K": {"a": {"300 K": -210, "600 K": -116, "900 K": -106}, "b": {"300 K": -228, "600 K": -134, "900 K": -122}, "c": {"300 K": -211, "600 K": -115, "900 K": -95}}, "undoped_conductivity_over_relaxation_time_1e18_per_ohm_m_s": {"300 K": 0.12, "600 K": 0.98, "900 K": 2.4}, "undoped_conductivity_over_relaxation_time_by_axis_1e18_per_ohm_m_s": {"a": {"300 K": 0.16, "600 K": 1.1, "900 K": 2.5}, "b": {"300 K": 0.091, "600 K": 0.9, "900 K": 2.3}, "c": {"300 K": 0.11, "600 K": 0.96, "900 K": 2.4}}, "undoped_carriers_of_each_sign_per_cm3": {"300 K": 2.2e+17, "600 K": 2.7e+18, "900 K": 8.7e+18}, "fermi_level_below_the_valence_band_top_eV": {"300 K": [-0.12, -0.06, 0.01, 0.13], "600 K": [-0.23, -0.17, -0.05, 0.11], "900 K": [-0.33, -0.28, -0.14, 0.07]}, "conductivity_mass_in_electron_masses": {"300 K": [2.0, 2.0, 2.0, 2.0], "600 K": [2.1, 2.1, 2.1, 2.2], "900 K": [2.3, 2.3, 2.3, 2.5]}, "seebeck_mass_in_electron_masses": {"300 K": [2.7, 2.7, 2.8, 2.8], "600 K": [2.8, 2.8, 2.8, 2.8], "900 K": [2.7, 2.7, 2.7, 2.6]}, "highest_power_factor_over_relaxation_time_1e10_W_per_m_K2_s": {"300 K": 11, "600 K": 25, "900 K": 34}, "doping_at_that_power_factor_per_cm3": {"300 K": 4e+20, "600 K": 8e+20, "900 K": 1e+21}, "seebeck_coefficient_at_that_power_factor_microvolt_per_K": {"300 K": 128, "600 K": 156, "900 K": 174}, "gap_of_these_bands_eV": 0.16}, "structure": {"cell": {"a": 6.701, "b": 7.968, "c": 6.433}, "sites": [["Hg", "4a", 0.0278, 0.141, 0], ["Cd", "4a", 0.1232, 0.5764, 0.1081], ["O", "4a", 0.0877, 0.5959, 0.4464], ["Se", "4a", 0.0694, 0.1651, 0.4222]], "relaxed_in": "r²SCAN", "starting_structure": "a calculated one from the Open Quantum Materials Database"}, "ground_state": {"method": "r²SCAN", "program": "dft", "energy_above_hull_meV_per_atom": 127, "magnetic_order": "none"}, "notes_on_the_results": {"notes": ["The bands are r²SCAN's, corrected by a fit to HSE06's own levels at 62 k-points. Near the edges the fit misses a point that is left out of it by about 28 meV, on average.", "The bands have a gap of 0.16 eV, against an overlap of 0.06 eV in r²SCAN with spin–orbit coupling.", "Within 0.3 eV of their top, the valence bands have maxima at the zone-boundary point k = (0, 0.5, 0) (one valley), at a point near k = (0.5, 0.5, 0.3) (2 valleys, in one spin–orbit branch, 0.19 eV lower), at a point near k = (0.5, 0.5, 0.33) (2 valleys, in one spin–orbit branch, 0.20 eV lower) and at a point near k = (0, 0.04, 0) (2 valleys, in one spin–orbit branch, 0.24 eV lower). Here k is in the reciprocal axes of the conventional cell. Near the valence band's top the fit misses one of HSE06's own levels by 99 meV, so a valley there may be only the fit's, and the holes' masses and coefficients may be well off. Valleys with a barrier of under 15 meV between them count as one. Where the coupling parts the spins, a valley that is named for a point may lie beside it.", "If the real crystal has a gap, even HSE06 may leave it too narrow or closed, since the structure was relaxed without one, which can move the bonds that set it.", "The undoped crystal's own electrons and holes change the coefficient by 10 μV/K or more up to 10¹⁹ per cm³ at 300 K, up to 10²⁰ at 600 K and up to 10²⁰ at 900 K, and the second set's often at heavier doping and lower temperature too. Those values, of which some even have their sign reversed, hang on the gap, and on giving electrons and holes the same relaxation time.", "The highest power factor is sought among the dopings of 10¹⁷ to 10²¹ per cm³ that give the coefficient the carriers' own sign, and leave the Fermi level within 0.5 eV of the gap. At 900 K it is still rising at one of those limits.", "The remaining notes are on the crystal's structure and ground state.", "The ground state's bands, in r²SCAN, touch or overlap only slightly, and that functional can close a real gap."]}, "run_times": {"this_property": ["r²SCAN+SOC single point with band energies, 8 runs (16 atoms, 150 k-points): from 74 s (bands at 41 k-points) to 2.7 min (bands at 55 k-points) on 16 vCPUs, summing to 15 min.", "Gaussian-process model of a hybrid's correction to the bands, 5 runs: 1 to 3 s each on 4 vCPUs (AMD EPYC), summing to 9 s.", "HSE06+SOC single point with band energies, 9 runs (16 atoms, 3×3×3 k-mesh, bands at 6 k-points, light settings): 5.9 to 13 min each on 16 vCPUs (Intel Xeon), summing to 84 min.", "BoltzTraP2, band interpolation and Boltzmann transport (16 atoms, 18 bands, 153 irreducible k-points): 12 s on 4 vCPUs (AMD EPYC).", "BoltzTraP2, band interpolation and search for valleys (16 atoms, 18 bands, 153 irreducible k-points): 7 s on 4 vCPUs (AMD EPYC).", "Together these used 27 vCPU-hours."]}}